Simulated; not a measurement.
{"formula": "Bi2ZnZrO6", "space_group": "R3", "property": "point defect", "of": {"defect": "interstitial H"}, "method": {"name": "HSE06 supercell at one k-point, with the atoms held where r²SCAN left them after a search in PBEsol, and corrected for its size", "program": "VASP 6.6.1, with our DFT code for the band gap and the permittivities, and pydefect 0.10.1 for the correction", "known_error": "Hydrogen's levels were 0.09 eV from measured ones on average in eight semiconductors, though in wide gaps it came out deep where a shallow state is also seen."}, "notes": ["Charges from +1 to −1 were calculated, in a supercell of 60 atoms whose images lie 10.0 Å apart. There, at one mean-value k-point, away from Γ, VASP relaxed twelve defect structures with PBEsol, and then, with r²SCAN, the best at each charge that the defect held. A relaxation stops, often at its first step in the second functional, once it is predicted to gain under 4 meV more in the first or 8 meV in the second, and that gain is counted. One that runs out of steps may have up to 50 meV left. The size correction (after Kumagai and Oba) uses a static permittivity of 26 to 39 by axis.", "Only its likeliest places were calculated, so a lower one may have been missed. Only the nearest neighbours are listed, so longer bonds may be left out.", "In such a compound of Bi, HSE06's gap may be too wide as well as too narrow, and the levels' depths err with it.", "The remaining notes are on the crystal's structure and ground state.", "With spin–orbit coupling a gap in r²SCAN is usually too narrow, so it needn't be nearer the real one than the gap without."], "values": {"host_band_gap_eV": 4.26, "stable_charges": [1, -1], "transition_levels": [{"charges": "+1/-1", "above_valence_band_eV": 3.16, "below_conduction_band_eV": 1.1}]}, "structure": {"cell": {"a": 5.761, "c": 14.417}, "sites": [["Bi", "3a", 0, 0, 0], ["Bi", "3a", 0, 0, 0.4999], ["Zn", "3a", 0, 0, 0.2215], ["Zr", "3a", 0, 0, 0.7154], ["O", "9b", 0.0991, 0.3549, 0.7763], ["O", "9b", 0.0974, 0.7345, 0.2766]], "relaxed_in": "r²SCAN", "starting_structure": "a calculated one from the Alexandria database"}, "ground_state": {"method": "r²SCAN", "program": "our DFT code", "energy_above_hull_meV_per_atom": 74, "magnetic_order": "none"}, "notes_on_the_results": {"notes": ["VASP then ran HSE06 on four of the defect's structures and on the perfect cell, with the atoms held. Those are the states that were stable in r²SCAN or might become so, and the hybrid hasn't tested any other charge. The valence-band top is the perfect cell's highest level, moved by r²SCAN's step from its k-point to the true top, and the gap of 4.3 eV is HSE06's by our DFT code. These values leave out spin–orbit coupling, which narrows the ground state's gap by 0.44 eV.", "As the Fermi level rises through the gap, the defect's charge goes from +1 to −1. (+1/−1) lies 3.16 eV above the valence-band top and 1.10 eV below the conduction-band bottom. It takes more than one electron at once (negative U), and there the charge 0 lies 0.68 eV higher.", "Counting from the valence-band top, the study from r²SCAN's energies, in the same gap, has (+1/−1) at 3.03 eV.", "At a charge of +1, it has 1 O at 1.00 Å. At a charge of −1, it has 1 Bi at 1.85 Å and 1 Zr at 1.95 Å.", "The remaining notes are on the crystal's structure and ground state.", "Without spin–orbit coupling, a wide gap in r²SCAN of an oxide of Bi is typically within about 10% of the measured edge of absorption."]}, "run_times": {"this_property": ["Our DFT code, r²SCAN single point (10 atoms, 4×4×4 k-mesh): 6 s on 4 vCPUs (AMD EPYC).", "Our DFT code, HSE06 single point with band energies (10 atoms, 50 k-points, bands at 2 k-points): 28 s on 16 vCPUs (Intel Xeon).", "Our DFT code, r²SCAN single point with band energies (10 atoms, 5×5×5 k-mesh, bands at 4 k-points): 9 s on 4 vCPUs (AMD EPYC).", "Our DFT code, r²SCAN DFPT Γ-point phonons, permittivity and Born charges with their ground state (10 atoms, 4×4×4 k-mesh, further k-points of its own for the field's response): 21 s on 16 vCPUs (AMD EPYC).", "pydefect, finite-size charge corrections, 21 runs: 2 to 4 s each on 4 vCPUs, summing to 56 s.", "Its runs, timed or not, include those on the perfect crystal, and the semilocal search for the defect's structures."]}}